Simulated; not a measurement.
{"material": "amorphous As₁₅S₈₅", "nominal_atomic_percent": {"As": 15.0, "S": 85.0}, "how_its_cells_were_made": "A learned potential (a NEP) cooled 6 melts of about 100 atoms (starting temperature 1200 K) at 0.7 K/ps, under 0.3 GPa, and another, PET-MAD, annealed them. VASP, in r²SCAN+rVV10 without spin, then relaxed each glass's atoms and volume at 0 K. The melts were cooled under a load, which was chosen to bring six trial glasses near their measured densities. So fast a quench leaves more disorder than a real glass has, and the composition may really crystallise or unmix.", "cell": "Number 1 of 6. One cell's values scatter about the glass's.", "atoms_in_the_cell": {"As": 16, "S": 88}, "structure": {"method": "A learned potential's quench, last relaxed in r²SCAN+rVV10 by our DFT code.", "cubic_cell_side_angstrom": 14.194, "positions_angstrom": {"As": [[10.69, 2.43, 11.52], [4.26, 14.04, 2.11], [6.81, 3.05, 4.16], [3.46, 10.4, 9.4], [7.34, 13.83, 4.61], [2.73, 8.37, 2.91], [1.79, 7.33, 7.78], [9.2, 8.06, 7.8], [7.77, 10.57, 3.25], [7.05, 13.54, 9.25], [0.52, 5.75, 2.72], [11.42, 5.4, 3.77], [7.8, 7.15, 5.26], [11.72, 11.04, 0.8], [13.5, 8.43, 9.37], [2.23, 10.58, 13.77]], "S": [[7.87, 1.36, 12.56], [9.61, 5.03, 2.34], [12.69, 2.86, 10.49], [13.76, 12.04, 1.14], [8.54, 0.13, 6.54], [4.66, 10.17, 11.33], [8.02, 11.56, 9.62], [13.76, 6.71, 0.88], [1.27, 7.4, 9.98], [5.4, 7.02, 14.13], [12.96, 11.15, 4.08], [11.84, 6.87, 9.69], [10.43, 9.81, 8.65], [10.6, 6.45, 12.69], [12.1, 10.66, 5.86], [7.23, 7.24, 3.04], [7.43, 8.13, 9.25], [13.94, 5.08, 13.83], [11.18, 8.93, 3.38], [3.75, 7.28, 12.74], [9.49, 4.14, 10.6], [10.6, 13.02, 0.73], [8.47, 9.22, 6.01], [6.09, 10.76, 4.86], [7.71, 1.99, 7.04], [4.23, 13.32, 14.09], [2.02, 3.93, 10.52], [12.16, 4.05, 13.99], [0.81, 10.43, 1.36], [13.31, 9.4, 12.59], [13.67, 1.29, 11.28], [2.33, 12.85, 13.49], [3.82, 6.39, 3.27], [7.94, 1.34, 3.22], [6.69, 11.51, 1.47], [2.66, 5.66, 1.76], [1.85, 13.87, 4.43], [0.72, 10.53, 12.01], [13.08, 13.79, 9.97], [12.23, 2.74, 1.37], [5.88, 3.28, 10.66], [6.46, 8.68, 13.99], [5.93, 2.04, 6.03], [2.05, 5.06, 7.43], [7.26, 13.56, 12.64], [2.01, 12.56, 7.65], [5.16, 5.82, 8.46], [10.0, 0.7, 10.13], [3.02, 9.72, 4.73], [2.47, 1.39, 5.42], [0.82, 10.99, 7.22], [13.79, 7.66, 7.26], [12.55, 13.23, 3.86], [4.79, 1.95, 1.38], [10.8, 7.42, 4.63], [4.63, 2.07, 9.58], [11.4, 13.86, 5.25], [5.37, 10.01, 1.1], [13.66, 2.38, 4.6], [5.85, 13.32, 11.2], [2.8, 2.03, 10.54], [5.56, 7.47, 5.69], [10.48, 4.38, 5.58], [12.95, 2.45, 6.52], [13.12, 1.01, 0.71], [4.25, 11.22, 4.06], [9.51, 11.52, 8.12], [4.7, 8.09, 11.16], [6.2, 2.55, 12.56], [11.63, 0.45, 8.89], [11.77, 0.01, 13.7], [13.05, 11.82, 7.25], [11.73, 10.71, 12.75], [8.95, 12.39, 3.91], [5.32, 12.95, 7.81], [0.88, 4.14, 8.81], [4.76, 3.11, 3.04], [7.03, 6.1, 9.26], [2.49, 12.43, 9.67], [0.78, 7.63, 3.9], [8.89, 6.87, 1.88], [5.12, 10.95, 7.89], [9.0, 5.18, 12.31], [1.44, 2.93, 4.53], [10.61, 7.74, 11.12], [5.27, 5.56, 6.41], [12.14, 4.33, 6.79], [2.02, 0.04, 2.43]]}}, "density": {"method": "The volume that VASP's r²SCAN+rVV10 gave after the learned potential's quench.", "known_error": "It was about 4% under the measured density in 32 chalcogenide glasses and films.", "g_per_cm3": 2.33}, "thermal_conductivity": {"method": "Calculated by the harmonic theory of Allen and Feldman, in r²SCAN+rVV10 without spin, by our plane-wave PAW DFT code. That relaxed the cell's atoms again at its volume, to 0.003 eV/Å, and found its force constants by perturbation theory, at 300 eV and Γ. They were interpolated to 4×4×4 wavevectors, with the long-ranged forces of the Born charges. A mode's diffusivity sums its couplings to the others by the heat flux, and we gave that sum's delta function a Gaussian's standard deviation of 0.59 meV, which is four spacings of the lower half of the modes. The modes have Bose–Einstein statistics, and the structure is frozen at every temperature. Anharmonicity, the long free paths of sound waves, any electrons' heat and a film's interfaces are left out.", "known_error": "It usually reads low, and it failed its check on changes. For about 35 chalcogenide glasses and films at room temperature, it gave a median of about 0.75 of the measured value, and 0.6 to 1.15 for eight in ten. Most bulk selenides read about 0.7, as did Ge₂Sb₂Te₅, the best-measured film, while one laboratory's films and two Te-rich glasses mostly read high. It followed the changes among bulk Ge–Ga–Se glasses, but among like tellurides it did worse than assuming none. Other temperatures are unchecked, and many such glasses soften or crystallise below 600 K.", "at_300_k_w_per_m_k": 0.144, "along_x_y_and_z_at_300_k_w_per_m_k": [0.149, 0.149, 0.133], "by_temperature_w_per_m_k": {"100 K": 0.128, "150 K": 0.137, "200 K": 0.14, "250 K": 0.142, "300 K": 0.144, "400 K": 0.145, "500 K": 0.145, "600 K": 0.146}}, "dielectric_response": {"method": "Perturbation theory in r²SCAN+rVV10 by our DFT code, on one shifted k-point, with the ions' part from the harmonic modes at Γ. One soft mode can dominate that part in a cell.", "known_error": "These weren't checked against measurements, and defect levels in a quenched cell's gap can inflate them. In 99 chalcogenide cells the electronic constant was a median 6% above that of a method in VASP, and the static one 9%.", "electronic_dielectric_constant": 5.17, "static_dielectric_constant": 5.99, "mean_born_charges_e": {"As": 1.53, "S": -0.28}}, "run_times": ["r²SCAN+rVV10 relaxation, perturbation theory with a field and Allen–Feldman sums in our DFT code (104 atoms): 585 s on 16 vCPUs (AMD EPYC)."]}